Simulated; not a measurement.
{"formula": "MgFe2P2", "space_group": "I4/mmm", "property": "electric field gradients and quadrupole couplings", "method": {"name": "r²SCAN", "program": "dft", "known_error": "In our tests on 74 crystals, none a known magnet or with a U, 83 quadrupole couplings lay typically 10% from the measured ones, but small ones can be far off, and in four salts with nearly degenerate d orbitals Fe's Mössbauer splittings were mostly 1.6 to 3 times too large."}, "notes": ["The gradients are for atoms at rest. Vzz is the tensor's principal value of largest size. A coupling is the size of eQVzz/h, for the isotope's tabulated quadrupole moment Q (Stone, IAEA, INDC(NDS)-0833, 2021).", "The gradients are those of the magnetic state, whose order, uneven filling of the orbitals or slight distortion can give a site a gradient or an asymmetry that the structure's symmetry forbids. Where it makes a site's atoms differ, the largest is given. An NQR line leaves out the hyperfine field of that order, which would split it.", "The remaining notes are on the crystal's structure and ground state.", "r²SCAN puts the magnetic metals Cr, Fe and Co too low in energy beside many of their compounds, so one that has been made can seem unstable, most of all where that element is among its competing phases.", "In square sheets of Fe in tetrahedra, r²SCAN gives moments that are too large, and often a gap. Real crystals with such sheets are mostly metals, with smaller moments or, as in FeSe and LiFeAs, no magnetic order.", "r²SCAN can give a metal moments that are too large, or that the real one lacks, and can choose the wrong order."], "caution": "Some of these results are doubtful; see the notes after them.", "values": {"sites": {"Mg": {"Vzz_1e21_V_per_m2": -0.91, "asymmetry": 0.1, "Vzz_axis": "along c", "isotope": "25Mg", "quadrupole_coupling_size_MHz": 4.37, "highest_NQR_line_MHz": 1.31}, "Fe": {"Vzz_1e21_V_per_m2": -1.41, "asymmetry": 0.25}, "P": {"Vzz_1e21_V_per_m2": 3.18, "asymmetry": 0.02}}}, "structure": {"cell": {"a": 3.775, "c": 9.051}, "sites": [["Mg", "2a", 0, 0, 0], ["Fe", "4d", 0, 0.5, 0.25], ["P", "4e", 0, 0, 0.3754]], "relaxed_in": "r²SCAN", "starting_structure": "a calculated one from the Alexandria database"}, "ground_state": {"method": "r²SCAN", "program": "dft", "energy_above_hull_meV_per_atom": 76, "magnetic_order": "antiferromagnetic"}, "notes_on_the_results": {"notes": ["At Fe and P, a coarser mesh of k-points may change the gradient by up to a quarter, or by 0.04 × 10²¹ V/m² where it is small.", "The remaining notes are on the crystal's structure and ground state.", "In its magnetic order, a distortion strains the crystal by up to 1.3%, which is averaged out in the structure that is given."]}, "run_times": {"this_property": ["r²SCAN single point with electric field gradients, 2 runs (10 atoms, spin-polarised): 41 s (1,440 k-points) and 65 s (2,970 k-points) on 16 vCPUs (AMD EPYC)."]}}